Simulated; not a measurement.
{"formula": "Ir2TiSn", "space_group": "I4/mmm", "property": "optical response and colour of a metal", "method": {"name": "r²SCAN", "program": "dft", "known_error": "In our tests on 21 metals, its reflectance near 633 nm missed the measured one by 4 percentage points in the median, but by 19 to 28 in copper, TiN and AuAl₂, and in an earlier test by 38 in VN."}, "notes": ["The spectrum is that of independent particles, without local fields or spin–orbit coupling. The free electrons' damping isn't calculated, but taken as 0.1 eV. The transitions between bands are smeared by 0.1 eV, and their lifetimes, which would smooth peaks and dips, are left out.", "A reflectance is a flat surface's at normal incidence, and the colour is that of its mirror reflection in daylight. They and ε are means over polarisations. The film is free-standing and has that mean ε, and the sunlight is AM1.5G. The sphere is far smaller than the wavelength, and a value for a range is a mean over photon energy.", "The lowest plasmon is taken as the first energy at which ε₁ rises through zero with an ε₂ under 2, or under 5 if that zero is sharp. The strongest peak of energy loss can lie far higher. Over 8 eV ε₁ often grazes zero, so the plasmon can be many eV wide, and another zero could have counted. Its energy hasn't been tested against measurement."], "values": {"unscreened_plasma_energy_of_free_electrons_eV": 2.83, "least_unscreened_plasma_energy_over_polarisations_eV": 1.91, "polarisation_of_plasmon_and_onset": "along c", "lowest_plasmon_eV": 15.22, "interband_onset_eV": null, "reflectance_percent": {"450 nm": 56, "550 nm": 52, "633 nm": 51, "650 nm": 51}, "permittivity_at_633_nm": {"ε1": 19, "ε2": 21}, "interband_ε2": {"0.5 eV": 34, "0.75 eV": 27, "1 eV": 25, "1.25 eV": 24, "1.5 eV": 16, "2 eV": 21, "3 eV": 32, "5 eV": 11}, "colour_CIELAB": {"L*": 77, "a*": 1, "b*": -3, "C*": 3}, "sunlight_absorbed_by_an_opaque_piece_percent": 47, "daylight_through_a_10_nm_film_percent": 17, "width_of_hyperbolic_range_eV": 0.0, "absorption_of_a_small_sphere_in_water_um2_per_um3": {"400 to 700 nm": 6.6, "700 to 1350 nm": 3.3}, "mean_interband_ε2_from_800_to_2500_nm": 25}, "structure": {"cell": {"a": 4.106, "c": 7.462}, "sites": [["Ir", "4d", 0, 0.5, 0.25], ["Ti", "2a", 0, 0, 0], ["Sn", "2b", 0, 0, 0.5]], "relaxed_in": "r²SCAN", "starting_structure": "a calculated one from the Alexandria database"}, "ground_state": {"method": "r²SCAN", "program": "dft", "energy_above_hull_meV_per_atom": 37, "magnetic_order": "none"}, "notes_on_the_results": {"notes": ["The free electrons' plasma energy is 2.83 eV (1.9 across c and 4.1 along c). The plasmon is given for light polarised along c, where the crystal conducts best. That polarisation's ε₁ first rises through zero at 0.85 eV, but with an ε₂ of 41 that is too damped to count as a plasmon. The lowest zero that is sharp, or has little loss, is the plasmon at 15.22 eV.", "Up to 8 eV, the mean ε₂ of the transitions between bands has local peaks of 36 at 0.6 eV and 32 at 3.0 eV. For light polarised along c, the ε₂ of the transitions between bands is already over 1 at 0.3 eV, the lowest energy that is looked at, so no onset is given. A clear window, in which it stays under 1 just above the plasmon, is looked for only where the plasmon lies under 5 eV.", "The absorption of a small sphere of it in water has no strong, clear peak between 0.5 and 5 eV, but rises to 49 μm² per μm³ by 5 eV. The sphere's plasmon needs ε₁ near −3.5 and a small ε₂.", "From 0.3 eV, the lowest energy that is looked at, to 0.85 eV, ε₁ is negative for one polarisation and positive for another, and that is the widest of several such stretches. But to count as hyperbolic it has to be larger in size than ε₂ in both, and no such range is 0.05 eV wide. Within that stretch it comes nearest at 0.35 eV, where ε is 12 + 20i across c and −55 + 97i along c."]}, "run_times": {"this_property": ["r²SCAN single point with independent-particle optics (4 atoms, 972 k-points, 486-point k-mesh for the optics, 66 bands, k·p interpolation between the k-points): 47 s on 4 vCPUs (AMD EPYC)."]}}